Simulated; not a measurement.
{"formula": "NbPd5P", "space_group": "P4/mmm", "property": "electric field gradients and quadrupole couplings", "method": {"name": "r²SCAN", "program": "dft", "known_error": "In our tests on 74 crystals, none a known magnet or with a U, 83 quadrupole couplings lay typically 10% from the measured ones, but small ones can be far off, and in four salts with nearly degenerate d orbitals Fe's Mössbauer splittings were mostly 1.6 to 3 times too large."}, "notes": ["The gradients are for atoms at rest. Vzz is the tensor's principal value of largest size. A coupling is the size of eQVzz/h, for the isotope's tabulated quadrupole moment Q (Stone, IAEA, INDC(NDS)-0833, 2021). A site's number counts its element's sites in the structure's order.", "The gradients are those of the magnetic state, whose order, uneven filling of the orbitals or slight distortion can give a site a gradient or an asymmetry that the structure's symmetry forbids. Where it makes a site's atoms differ, the largest is given. An NQR line leaves out the hyperfine field of that order, which would split it."], "caution": "Some of these results are doubtful; see the notes after them.", "structure": {"cell": {"a": 3.951, "c": 6.854}, "sites": [["Nb", "1a", 0, 0, 0], ["Pd", "1c", 0.5, 0.5, 0], ["Pd", "4i", 0, 0.5, 0.2892], ["P", "1d", 0.5, 0.5, 0.5]], "relaxed_in": "r²SCAN", "starting_structure": "a calculated one from the Alexandria database"}, "values": {"sites": {"Nb": {"Vzz_1e21_V_per_m2": 5.27, "asymmetry": 0.0, "Vzz_axis": "along c", "isotope": "93Nb", "quadrupole_coupling_size_MHz": 40.8, "highest_NQR_line_MHz": 6.8}, "Pd1": {"Vzz_1e21_V_per_m2": null}, "Pd2": {"Vzz_1e21_V_per_m2": null}, "P": {"Vzz_1e21_V_per_m2": 3.6, "asymmetry": 0.0}}}, "ground_state": {"method": "r²SCAN", "program": "dft", "energy_above_hull_meV_per_atom": 75, "magnetic_order": "ferromagnetic", "kind_of_order_is_decided_in_this_method": false}, "notes_on_the_results": {"notes": ["In 10²¹ V/m², Vzz comes out as −1.48 (asymmetry 0.00) at Pd1 and −3.47 (asymmetry 0.93) at Pd2. That isn't given as a value, since it's what is left of large parts that cancel, on which our codes have disagreed.", "By Löwdin's projections, Nb's d orbitals hold 4.02 electrons, and dxy + dx²−y² − (dxz + dyz)/2 − dz² is +0.27, with z along the axis of Vzz. These counts move charge from anions to cations, so they compare only between sites with like neighbours, and to about 0.03 electron. A positive imbalance makes Vzz more positive, but uneven p orbitals, which aren't counted, often outweigh it.", "At P, a coarser mesh of k-points may change the gradient by up to a quarter, or by 0.04 × 10²¹ V/m² where it is small.", "Where the asymmetry is near 1, Vzz's sign and axis say little.", "The remaining notes are on the crystal's structure and ground state.", "The magnetic order is undecided, since the lowest states are too close to rank with confidence. DFT often gives a metal weak moments that the real one lacks, so this one's may not be real."]}, "run_times": {"this_property": ["r²SCAN single point with electric field gradients, 2 runs (14 atoms, spin-polarised): 52 s (400 k-points) and 73 s (864 k-points) on 16 vCPUs (AMD EPYC).", "r²SCAN single point (14 atoms, 400 k-points, spin-polarised): 58 s on 16 vCPUs (AMD EPYC).", "Together these used 49 vCPU-minutes."]}}